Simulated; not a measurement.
{"formula": "K2Hg2Br5", "space_group": "C2/m", "property": "orbital make-up of the electronic states", "method": {"name": "r²SCAN+rVV10, with Löwdin's projections of the states", "program": "our DFT code", "known_error": "In our tests on 61 crystals, our DFT code and VASP agreed within 0.05 eV on a centre and 1 point on a share nine times in ten, but another choice of orbitals often changes a share by 10 to 60% of itself, and typically moves a centre by 0.1 eV, or by 0.3 for an early metal's d and 0.7 for a metal's p."}, "notes": ["Our DFT code projects the states on free atoms' orbitals, made orthogonal by Löwdin's method, and our own script averages over energy, so counts and shares are approximate.", "A shell's centre is the mean energy of the middle 80% of its filled states, over all its element's atoms, and its marks are the means around their 10% and 90% points. Its count includes its share of the bonds, so a formally empty shell has one too.", "Energies are from the Fermi level, and states are counted down to −17 eV. A shell may have gaps between its marks, so its centre is a mean and needn't be a level. Weight in a distant band can pull a mark far out, and the centre too.", "Densities of states are of both spins, and are converged to about 5%, except beside narrow peaks and in dips. Those at the Fermi level are averaged over about 0.1 eV, so beside a steep edge they take in its tail.", "The empty d shell of K isn't projected on, though those of Ca, Sr and Ba are. So the other atoms' figures take in part of that weight, and can read up to about a fifth higher than they would beside one of those three.", "These states are calculated without spin–orbit coupling, which would split Br 4p and Hg 5d."], "caution": "Some of these results are doubtful; see the notes after them.", "structure": {"cell": {"a": 14.918, "b": 5.623, "c": 8.201, "beta": 118.86}, "sites": [["K", "4i", 0.3877, 0, 0.7175], ["Hg", "4i", 0.1221, 0, 0.8305], ["Br", "2a", 0, 0, 0], ["Br", "4i", 0.142, 0, 0.5184], ["Br", "4i", 0.3617, 0, 0.1194]], "relaxed_in": "r²SCAN+rVV10", "starting_structure": "a calculated one from the Alexandria database"}, "values": {"filled_shells": {"K 3p": {"electrons_per_atom": 6.0, "centre_eV": -14.12, "lower_mark_eV": -14.2, "upper_mark_eV": -14.1}, "Hg 5d": {"electrons_per_atom": 10.0, "centre_eV": -7.03, "lower_mark_eV": -7.5, "upper_mark_eV": -6.1}, "Br 4p": {"electrons_per_atom": 5.6, "centre_eV": -3.29, "lower_mark_eV": -5.4, "upper_mark_eV": -2.4}}, "states_at_the_fermi_level_per_eV_per_atom": 0.074, "mean_states_per_eV_per_atom_in_ranges_from_the_fermi_level": {"−1.5 to 0 eV": 0.074, "−0.3 to 0 eV": 0.081, "0 to 0.3 eV": 0.069, "0 to 1.5 eV": 0.18}, "shares_at_the_fermi_level_percent": {"Br 4p": 36, "Hg 5d": 1, "the rest": 63}, "states_at_the_fermi_level_per_eV_per_atom_of_its_element": {"Hg 5d": 0.002, "Br 4p": 0.048}}, "ground_state": {"method": "r²SCAN+rVV10", "program": "our DFT code", "energy_above_hull_meV_per_atom": 103, "magnetic_order": "none"}, "notes_on_the_results": {"notes": ["Within 1.5 eV of the Fermi level the density of states, per eV and atom and averaged over about 0.1 eV, is highest (0.39) at +0.75 eV. It stays above half of that from +0.58 to +1.28 eV. Unaveraged, it is under 0.002, as in a gap or a very light band, from about −1.66 to −1.11 eV.", "The rest of the states lies in shells that aren't named, such as most elements' outer s, or in no orbital, as between the atoms. At the Fermi level it is so large that the named shells are a poor description. Most metals' empty p shells aren't projected on, so their neighbours' counts and shares take in part of that weight."]}, "run_times": {"this_property": ["Our DFT code, r²SCAN+rVV10 single point with density of states (9 atoms, 245 k-points, 1,521-point k-mesh for the density of states): 80 s on 16 vCPUs (Intel Xeon)."]}}